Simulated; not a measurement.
{"fragment": "Ni(CH3C(O)CHC(CH2)O)", "formula": "NiC5H6O2", "face": "Ni₂Al₃(10-11)", "about": "Part of a network of reactions for the thermal atomic layer deposition of Ni2Al3 on itself. The slab was cut from the crystal at rev-vdW-DF2's lattice (a = 4.023, c = 4.895 Å), and is 8.5 Å thick, with its lowest 56% of atoms held and Al outermost. In rev-vdW-DF2 it had the lowest surface energy of 27 endings of 9 low-index faces that aren't polar, each in its smallest cell, at chemical potentials midway between those of the film's equilibria with its two neighbouring solids. In rev-vdW-DF2's tests of this slab with Cl, CO and an adatom, a finer k-mesh than the energies' moved an energy of adsorption by up to 0.01 eV (0.9%), a wider cell (where the site was the same) by 0.01 eV (0.9%), and more held layers by 0.04 eV (2.9%), where the percentages are of those energies' mean size.", "method": "Plane-wave PAW DFT. rev-vdW-DF2 made the structures and vibrations, from starts that learned potentials proposed, and r²SCAN+rVV10, optB88-vdW and RPBE are single points on those structures. optB88-vdW is close kin to rev-vdW-DF2, so their agreement shows little, and RPBE has no dispersion, so it binds large fragments too weakly. A star marks what is adsorbed. Each fragment is alone in its cell on a clean face, where a film that grows is crowded and rough. Energies are electronic, with no zero-point energy unless they say so. The slab is Al60Ni30, with its lowest 50 atoms held, in a cell of 1.21 nm² by 27.5 Å, with a dipole correction. Its k-mesh is 2×2 shifted for structures and 3×3 for energies, which are extrapolated from a Gaussian smearing of 0.2 eV. Each energy had a search for lower electronic states. rev-vdW-DF2's also tested for a magnet, and the other methods have spin only where it found one. Free molecules and solids were relaxed in rev-vdW-DF2 too, in cells and meshes of their own, and each method has one cutoff for them and the slab. Atoms count as bonded within 1.22 times the sum of their covalent radii plus 0.1 Å, and hollows of different stacking aren't told apart. Wavenumbers are with the slab held still, so by the reduced mass the stretch of a bond to one of its atoms is too low, by up to about half where that atom is much the lighter.", "search": "The learned potential PET-MAD relaxed 112 starts, which were made by docking it at random sites. It then tried 96 changes to the lowest. Another learned potential relaxed 144 more starts. DFT relaxed 5 of the proposed structures.", "known_errors": ["Against 9 binding energies of H, O and small molecules on Ru, Rh and Ir, derived from measurements, the mean absolute error was 0.33 eV (29% of the mean size) in rev-vdW-DF2, 0.49 (43%) in r²SCAN+rVV10, 0.33 (29%) in optB88-vdW and 0.29 (25%) in RPBE. In rev-vdW-DF2, all of them were too strong. RPBE's error is mostly that of NH₃ and two alkanes, which it binds too weakly or not at all. In rev-vdW-DF2, 7 differences between them of over 0.2 eV (0.61 on average) were 25% off, and 100% had the right sign. So rev-vdW-DF2 missed our pass mark (0.2 eV and 25%, with differences under 50% off and 85% right in sign). Trends between faces are barely tested. No measured case had a halogen, a precursor or a large ligand, or was on Mo or a compound.", "In all 26 whole reactions that were checked against tabulated enthalpies (of metal halides, carbonyls and RuO₄), all four methods put the way from the gaseous precursor to the film too far uphill, by a mean 1.6 to 1.9 eV a molecule (47% to 57% of the mean size). Their spread doesn't show this error, and how it's shared among the steps is unknown.", "A random 75 early fragments were searched again, about three times as hard and from another seed. In rev-vdW-DF2 that found a state over 0.1 eV lower (3% of a mean formation energy) in 6 of them, by at most 0.8 eV. The larger ones among them had had about 50 to 65 starts on PET-MAD, where later ones have 112."], "first_starts_that_became_something_else_on_PET-MAD": {"Ni* + CH3CCHCH2CO* + O*": 1, "NiO(CH3C(O)CHCCH2)*": 1}, "formation_energy_eV": {"reaction": "Ni(solid) + 5 CH4(g) + 2 H2O(g) → Ni(CH3C(O)CHC(CH2)O)* + 9 H2(g)", "rev-vdW-DF2": 2.5, "r²SCAN+rVV10": 3.11, "optB88-vdW": 2.15, "RPBE": 4.7, "range": "2.55 eV, 82% of their mean size (0.96 eV without RPBE)", "signs": "agree"}, "in_rev-vdW-DF2": {"bonded": "Ni to 4 Al; C to 1 Al (×3); O to 2 Al", "bonds_to_the_slab_Å": {"Ni1–Al(s)": [2.29, 2.37, 2.43, 2.47], "C2–Al(s)": [2.13], "C7–Al(s)": [2.06], "C9–Al(s)": [2.15], "O14–Al(s)": [1.81, 1.9]}, "own_bonds_Å": {"C2–C5": 1.47, "Ni1–O6": 1.94, "C5–O6": 1.3, "C5–C7": 1.46, "C7–C9": 1.52, "C9–C10": 1.52, "C9–O14": 1.5}, "bader_charge_e": -4.47, "bader_charges_e": {"Ni1": -1.42, "C2": -0.55, "C5": 0.72, "O6": -1.17, "C7": -0.52, "C9": -0.17, "C10": 0.03, "O14": -1.44}, "work_function_eV": {"clean": 3.87, "with_it": 3.85}, "largest_move_of_a_slab_atom_Å": 0.46, "poses_and_their_eV_above_it_on_the_structures_mesh": [["Ni to 4 Al; C to 1 Al (×3); O to 2 Al", 0.0], ["Ni to 4 Al; C to 1 Al (×3); O to 2 Al", 0.05], ["Ni to 4 Al; C to 1 Al; O to 1 Al", 0.33], ["Ni to 4 Al; C to 1 Al; O to 1 Al (×2)", 0.37]], "structure_Å": "Ni1 0.00 0.00 1.43; C2 -3.31 -1.64 2.29; H3 -4.32 -1.82 2.71; H4 -2.56 -2.25 2.80; C5 -2.94 -0.22 2.29; O6 -1.69 0.12 2.36; C7 -3.97 0.77 1.96; H8 -4.95 0.54 2.38; C9 -3.74 2.26 1.75; C10 -3.66 3.07 3.04; H11 -4.61 2.99 3.59; H12 -2.84 2.69 3.68; H13 -3.48 4.14 2.83; O14 -2.42 2.40 1.05; Al(s) 1.87 -0.95 0.13; Al(s) -1.51 1.12 -0.02; Al(s) 1.16 1.61 0.02; Al(s) -0.70 -1.57 -0.08; Al(s) -3.50 -2.34 0.29; Al(s) -4.29 0.37 -0.03; Al(s) -4.98 3.09 0.20; Al(s) -2.16 3.81 -0.05"}, "run_times": ["a search for a fragment's poses with the learned potential PET-MAD (104 atoms): 1,229 s on 16 vCPUs (Intel Xeon).", "relaxations with a learned potential, and not DFT (104 atoms): 17 s on one shared H100.", "rev-vdW-DF2 relaxation of a slab, 6 runs (90 to 104 atoms): 31 to 725 s each on 16 vCPUs (AMD EPYC, Intel Xeon).", "rev-vdW-DF2 single point on a slab, with a search for lower electronic states, 3 runs (90 to 104 atoms): 22 to 587 s each on 16 vCPUs (AMD EPYC, Intel Xeon).", "r²SCAN+rVV10 single point on a slab, with a search for lower electronic states, 2 runs (90 to 104 atoms): 209 to 214 s each on 16 vCPUs (Intel Xeon).", "optB88-vdW single point on a slab, with a search for lower electronic states, 2 runs (90 to 104 atoms): 113 to 123 s each on 16 vCPUs (Intel Xeon).", "RPBE single point on a slab, with a search for lower electronic states, 2 runs (90 to 104 atoms): 49 to 205 s each on 16 vCPUs (AMD EPYC, Intel Xeon).", "rev-vdW-DF2 force constants of an adsorbate by finite differences in the DFT code, 3 runs (104 atoms): 852 to 1,738 s each on 16 vCPUs (Intel Xeon)."]}